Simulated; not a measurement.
{"formula": "CuCd2F8", "space_group": "C2/m", "property": "magnetocrystalline anisotropy and orbital moments", "method": {"name": "r²SCAN with spin–orbit coupling, by second variation with a local stand-in for r²SCAN's exchange–correlation kernel in the spins' response", "program": "dft", "known_error": "Our tests hardly cover such a crystal, and so don't give its error."}, "notes": ["In the calculated order, spins are opposed in all of the Cu–Cu pairs at 4.42 Å and in none at 5.81 Å. The real crystal's pattern can be another.", "Orbital moments are means over a site's atoms, within atomic spheres, in second variation, and positive where parallel to the atom's spin.", "The finest k-mesh has 504 points, with 152 empty bands and a smearing of 0.05 eV.", "The anisotropy is for 0 K, and includes the dipolar energy. We haven't tested the orbital moments against measurements.", "An element's sites are numbered as they come in the structure.", "The remaining notes are on the crystal's structure and ground state.", "r²SCAN can choose the wrong magnetic order, or give one to a crystal that really has none."], "caution": "Some of these results are doubtful; see the notes after them.", "values": {"anisotropy_constant_MJ_per_m3": 0.041, "anisotropy_energy_meV_per_magnetic_atom": 0.035, "easy_axis": "[0.53 0 1]", "hard_axis": "[−0.38 0 1]", "direction_is_clear_of_the_known_error": false, "orbital_moments_μB": {"spins along [0.53 0 1]": {"Cu": 0.026}, "spins along b": {"Cu": 0.025}}}, "structure": {"cell": {"a": 9.227, "b": 7.071, "c": 4.416, "beta": 109.48}, "sites": [["Cu", "2a", 0, 0, 0], ["Cd", "4i", 0.338, 0, 0.6453], ["F", "4i", 0.1175, 0, 0.7595], ["F", "4i", 0.4078, 0, 0.1945], ["F", "8j", 0.1327, 0.1804, 0.2611]], "relaxed_in": "r²SCAN", "starting_structure": "a calculated one from the Alexandria database"}, "ground_state": {"method": "r²SCAN", "program": "dft", "energy_above_hull_meV_per_atom": 37, "magnetic_order": "antiferromagnetic"}, "notes_on_the_results": {"notes": ["These values may be far off, even in sign, since it is an insulator whose Cu has 4 of one spin's d orbitals, and 3 of the other's, over 80% full.", "Spin–orbit coupling is added to the collinear state by second variation. In r²SCAN the spin moments within atomic spheres are Cu ±0.64, F3 ±0.11 μB. Without spin–orbit coupling, and on a rough k-mesh, the gap is about 0.3 eV.", "The easiest direction comes out as [0.53 0 1]. Spins along b cost 0.0345 meV per magnetic atom more, and along [−0.38 0 1], the hardest, 0.2592. The barrier between the first two is K = 0.041 MJ/m³. K is less than semilocal functionals usually miss by in an insulator, so which direction is easier isn't settled.", "In meV per magnetic atom, the energy along b less that along [0.53 0 1] is made of +0.0351 from spin–orbit coupling in second variation and −0.0005 from the dipolar fields of every atom's moment, an anion's too (without a sample's shape). Half the change in each element's spin–orbit energy is Cu +0.0237, Cd +0.0162, F −0.0041. That splits what two elements cause together equally between them, and would add up to the first part if second order were exact.", "The remaining notes are on the crystal's structure and ground state.", "Without a U, the gap in r²SCAN of a compound with moments on an open d shell can be several times too narrow."]}, "run_times": {"this_property": ["r²SCAN single point with force-theorem magnetic anisotropy, 2 runs (22 atoms, 63 k-points, spin-polarised): 54 s and 2.5 min (504-point k-mesh for the non-self-consistent bands) on 16 vCPUs (Intel Xeon).", "pymatgen, Ewald sums of magnetic dipoles: 1 s on 4 vCPUs (Intel Xeon).", "Together these used 54 vCPU-minutes."]}}